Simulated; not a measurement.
{"formula": "SrCaZnBi2", "space_group": "Cmc2_1", "property": "band gap under pressure", "method": {"name": "r²SCAN+rVV10, from cells of slightly less and more volume with the shape and atoms relaxed, at 0 K", "program": "dft", "known_error": "In our tests of r²SCAN on nine mostly stiff crystals without moments, the gap's dE/d ln V was on average 1.0 eV from the measured one and its dE/dP 7 meV per GPa, though a soft crystal's error per GPa can be many times that."}, "notes": ["The remaining notes are on the crystal's structure and ground state.", "Without spin–orbit coupling, the gap in r²SCAN+rVV10 of a compound of Pb, Bi or Po can be far wider than the real one, as it is in PbTe and Bi₂Te₃.", "With spin–orbit coupling a gap in r²SCAN+rVV10 is usually too narrow, so it needn't be nearer the real one than the gap without."], "caution": "Some of these results are doubtful; see the notes after them.", "structure": {"cell": {"a": 4.693, "b": 17.901, "c": 7.327}, "sites": [["Sr", "4a", 0, 0.2024, 0], ["Ca", "4a", 0, 0.0142, 0.2841], ["Zn", "4a", 0, 0.4105, 0.124], ["Bi", "4a", 0, 0.1637, 0.5214], ["Bi", "4a", 0, 0.4341, 0.5093]], "relaxed_in": "r²SCAN+rVV10", "starting_structure": "a calculated one, made by putting other elements into a structure from the Materials Project or the Crystallography Open Database and relaxing it with the learned potential PET-OMat"}, "values": {"gap_slope_with_pressure_meV_per_GPa": -73.5, "gap_slope_with_log_volume_eV": 2.66, "least_direct_gap_slope_with_log_volume_eV": -0.62, "hydrostatic_bulk_modulus_GPa": 36.2}, "ground_state": {"method": "r²SCAN+rVV10", "program": "dft", "energy_above_hull_meV_per_atom": 0, "band_gap_eV": 0.27, "band_gap_with_spin_orbit_eV": 0.0, "magnetic_order": "none"}, "notes_on_the_results": {"notes": ["With 1% less and more volume (steps of 0.01 in ln V), and the shape and atoms relaxed, the pressure changes by +0.37 and −0.35 GPa, which is a bulk modulus of 36.2 GPa. Each 1% of volume changes a by 0.16%, b by 0.32% and c by 0.52%.", "The r²SCAN+rVV10 gap changes by −27 meV when squeezed and by +26 meV when stretched, so dE/d ln V is 2.66 eV and dE/dP is −73.5 meV per GPa.", "The least direct gap changes by +6 meV when squeezed and by −7 meV when stretched, so its dE/d ln V is −0.62 eV and its dE/dP is 17.2 meV per GPa.", "A slope of under 1 eV in the volume is within the method's error, so even its sign is unsure.", "Spin–orbit coupling closes the gap in r²SCAN+rVV10, so these values, which leave it out, may be far off."]}, "run_times": {"this_property": ["r²SCAN+rVV10 relaxation in a fixed cell, 8 runs (10 atoms, 160 k-points): from 13 s (2 steps) to 34 s (1 step) on 16 vCPUs, summing to 3.2 min.", "r²SCAN+rVV10 single point with band energies, 3 runs (10 atoms, 120 k-points, bands at 103 k-points): 21 to 23 s each on 16 vCPUs (AMD EPYC), summing to 65 s.", "Together these used 68 vCPU-minutes."]}}